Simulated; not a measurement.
{"formula": "Cd4Te3S", "space_group": "Pmm2", "property": "point defect", "of": {"defect": "N on Te's site", "site": ["Te", "2g", 0, 0.2628, 0.7653]}, "method": {"name": "r²SCAN+rVV10 supercell at one k-point, searched from several starting structures in PBEsol, corrected for its size, and set against HSE06's band edges", "program": "VASP 6.6.1, with our DFT code for the band edges and the permittivity, and pydefect 0.10.1 for the correction", "known_error": "Twenty-four acceptors' levels were 0.26 eV from measured ones on average, and mostly too deep; formation energies were 0.5 eV off for Schottky and Frenkel pairs, nearly all in halides, and a like calculation of neutral oxygen vacancies was 0.8 eV off."}, "notes": ["Only the nearest neighbours are listed, so longer bonds may be left out.", "The remaining notes are on the crystal's structure and ground state.", "Without spin–orbit coupling, a narrow gap in r²SCAN+rVV10 of a compound of Sb, Te, Hg or Tl can be too wide as well as too narrow.", "With spin–orbit coupling a gap in r²SCAN+rVV10 is usually too narrow, so it needn't be nearer the real one than the gap without."], "caution": "Some of these results are doubtful; see the notes after them.", "values": {"stable_charges": null, "transition_levels": null, "formation_energy_with_fermi_level_at_valence_band_top_eV": null, "formation_energy_with_fermi_level_in_mid_gap_eV": null}, "structure": {"cell": {"a": 4.493, "b": 9.017, "c": 6.305}, "sites": [["Cd", "1a", 0, 0, 0], ["Cd", "1b", 0, 0.5, 0.0561], ["Cd", "2h", 0.5, 0.2697, 0.4989], ["Te", "1c", 0.5, 0, 0.2673], ["Te", "2g", 0, 0.2628, 0.7653], ["S", "1d", 0.5, 0.5, 0.2623]], "relaxed_in": "r²SCAN+rVV10", "starting_structure": "a calculated one, made by putting other elements into a structure from the Materials Project or the Crystallography Open Database and relaxing it with the learned potential PET-OMat"}, "ground_state": {"method": "r²SCAN+rVV10", "program": "our DFT code", "energy_above_hull_meV_per_atom": 21, "magnetic_order": "none"}, "notes_on_the_results": {"notes": ["Charges from +1 to −1 were calculated, in a supercell of 48 atoms whose images lie 11.0 Å apart. There, at one mean-value k-point, away from Γ, VASP relaxed nine defect structures with PBEsol, and then, with r²SCAN+rVV10, the best at each charge that the defect held. A relaxation stops, often at its first step in the second functional, once it is predicted to gain under 4 meV more in the first or 8 meV in the second, and that gain is counted. One that runs out of steps may have up to 50 meV left. The size correction (after Kumagai and Oba) uses a static permittivity of 10.3 to 10.6 by axis. Of two sites it is on the one that is lowest at a charge of −1, by 0.15 eV in PBEsol. Its other charges were started only there, and on another site its levels may differ.", "The band edges are HSE06's, by our DFT code, 1.3 eV apart. Aligned by the mean electrostatic potential, HSE06's valence-band top lies 0.23 eV below r²SCAN+rVV10's, and its conduction-band bottom 0.20 eV above r²SCAN+rVV10's, whose gap is 0.92 eV with the supercell's settings. These values leave out spin–orbit coupling, which narrows the ground state's gap by 0.18 eV. Unless it is said below, a deep level stays put while those edges move, so its depth changes by that edge's shift.", "The defect's levels aren't settled, since at a charge of +1 the whole cell rearranged. Started from the same rearrangement, the perfect supercell gains nothing that matters in PBEsol, so the rearrangement is the defect's own, and reaches too far for this cell.", "The study goes on without counting those runs of the defect, so none of the numbers below is settled. That leaves no calculated state at a charge of +1, though one there may be stable. It may lie far lower, so any formation energy below may be far too high, and any charge beyond those that were calculated is a guess. As the Fermi level rises through the gap, the defect's charge goes from 0 to −1. (0/−1) is shallow: no deeper state of its hole was found, and a hydrogen-like model with a calculated band mass of 0.35 free-electron masses binds it by roughly 0.044 eV.", "At a charge of −1, it has 4 Cd at 2.20 Å, where Te had 4 Cd at 2.81 Å.", "Formation energy, not settled: 2.78 eV with the Fermi level in mid-gap (3.41 eV at the valence-band top and 2.11 eV at the conduction-band bottom), under the conditions of growth that favour the defect most, with chemical potentials, counted from the elements at 0 K, of −1.03 eV for N and −1.03 eV for Te, in equilibrium with elemental Cd, N₂ gas at 1000 K and 1 bar and solid CdTe from the Materials Project. These energies put the crystal 21 meV per atom above its competing phases of other formulas, which is within the functional's error, so it is taken as level with them, which narrows the chemical potentials' range or fixes them.", "At a charge of +1 at least one starting structure didn't settle, or rearranged the whole cell, and is left out.", "These further numbers aren't settled. A state at a charge of +1 isn't counted, since the whole cell rearranged. If it is counted, then by r²SCAN+rVV10's own states, at +1 and −1, the uncounted state at a charge of +1 misses being stable by 1.12 eV.", "The remaining notes are on the crystal's structure and ground state.", "Another structure of this formula, one from Alexandria in space group Pmn2_1, lies 7 meV per atom below the crystal."]}, "run_times": {"this_property": ["Our DFT code, r²SCAN single point, 2 runs (8 atoms): 12 s (140 k-points) and 21 s (36 k-points) on 4 vCPUs (AMD EPYC).", "Our DFT code, r²SCAN single point with band energies, 4 runs (8 atoms): from 11 s (96 k-points, bands at 4 k-points) to 65 s (96 k-points, bands at 108 k-points) on 4 vCPUs, summing to 2.3 min.", "Our DFT code, HSE06 single point (8 atoms, 72 k-points): 81 s on 16 vCPUs (AMD EPYC).", "Our DFT code, r²SCAN DFPT Γ-point phonons, permittivity and Born charges with their ground state (8 atoms, 96 k-points, 350-point k-mesh for the density and further k-points of its own for the field's response): 9.9 min on 4 vCPUs (Intel Xeon Platinum 8488C).", "pydefect, finite-size charge corrections, 9 runs: 2 to 3 s each on 4 vCPUs (AMD EPYC), summing to 21 s.", "Its runs, timed or not, include those on the perfect crystal, and any on an element, but not those behind its hull of competing phases."]}}